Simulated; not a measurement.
{"formula": "La2MgHf", "space_group": "P4/mmm", "property": "plasma frequency and Fermi velocity", "method": {"name": "r²SCAN", "program": "The DFT code and BoltzTraP2 26.3.1", "known_error": "In our tests on 28 metals, its plasma frequencies missed the measured ones by 13% in the median and were mostly too high, most of all in the magnets Fe and FeSn, at 1.7 and 2.6 times the measured."}, "notes": ["BoltzTraP2 interpolated the bands from 7182 irreducible k-points. The sums over the Fermi surface are at 300 K, without spin–orbit coupling. The plasma frequency is Drude's, unscreened. All electrons are taken to have one mean free path λ, which isn't calculated. Correlations that make electrons heavier are left out."], "structure": {"cell": {"a": 3.443, "c": 10.039}, "sites": [["La", "2g", 0, 0, 0.2587], ["Mg", "1c", 0.5, 0.5, 0], ["Hf", "1d", 0.5, 0.5, 0.5]], "relaxed_in": "r²SCAN", "starting_structure": "a calculated one from the Alexandria database"}, "values": {"plasma_frequency_eV": 3.87, "rms_fermi_velocity_1e5_m_per_s": 4.15, "resistivity_times_mean_free_path_1e-16_ohm_m2": 14.5, "lowest_plasma_frequency_eV": 2.75, "highest_plasma_frequency_eV": 4.33, "resistivity_times_mean_free_path_along_best_axis_1e-16_ohm_m2": 11.8, "resistivity_times_mean_free_path_along_worst_axis_1e-16_ohm_m2": 26.8}, "ground_state": {"method": "r²SCAN", "program": "dft", "energy_above_hull_meV_per_atom": 170, "magnetic_order": "none"}, "notes_on_the_results": {"notes": ["The plasma frequency is 4.33 eV in the ab plane and 2.75 along c, with a root mean square of 3.87. On their own k-mesh, these sums have 0.99 states per eV and atom at the Fermi level.", "The resistivity times λ is 11.8 × 10⁻¹⁶ Ω m² in the ab plane and 26.8 along c, with a harmonic mean of 14.5."]}, "run_times": {"this_property": ["r²SCAN single point with band energies, 8 runs (4 atoms, 384 k-points): from 11 s (bands at 72 k-points) to 25 s (bands at 320 k-points) on 4 vCPUs (Intel Xeon), summing to 2.4 min.", "r²SCAN single point with band energies, 4 runs (4 atoms, 384 k-points): from 14 s (bands at 2,660 k-points) to 32 s (bands at 3,591 k-points) on 16 vCPUs, summing to 90 s.", "BoltzTraP2, band interpolation and Boltzmann transport, 5 runs (4 atoms, 5 bands): from 4 s (72 irreducible k-points) to 57 s (2,660 irreducible k-points) on 4 vCPUs (AMD EPYC), summing to 85 s.", "BoltzTraP2, band interpolation and Boltzmann transport (4 atoms, 5 bands, 7,182 irreducible k-points): 3.4 min on 32 vCPUs (Intel Xeon).", "Together these used 2.5 vCPU-hours."]}}